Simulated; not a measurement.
{"formula": "In3PO4", "space_group": "P6_3", "property": "quasiparticle band gap", "method": {"name": "G₀W₀ from r²SCAN, without phonons or spin–orbit coupling, but for the values that name the coupling", "program": "dft", "known_error": "In our tests on 25 oxides such as SnO₂, CaO and LaAlO₃, G₀W₀ from r²SCAN missed 12 measured band gaps by 0.4 eV on average, either way, and lay 0.3 above 13 edges of absorption."}, "notes": ["For the gap with spin–orbit coupling, each band edge is moved as the coupling moves it in r²SCAN.", "Excitons absorb light below this gap: by some tens of meV in a covalent semiconductor, by up to several tenths of an eV in an oxide, and by 1 to 4 eV where molecular ions or separate groups, such as NO₂⁻ or VO₄³⁻, hold them.", "The DFT code gives the quasiparticle levels, and our own scripts extrapolate them in plane waves and k-points and interpolate them onto a denser mesh of k-points.", "Coordinates of k are in the reciprocal axes of the conventional cell."], "values": {"band_gap_eV": 1.88, "gap_type": "indirect", "valence_top_at": "M", "conduction_bottom_at": "near k = (0.49, 0, 0.37)", "least_direct_gap_eV": 2.79, "least_direct_gap_at": "Γ", "numerical_error_eV": 0.07, "quasiparticle_weight_at_valence_top": 0.78, "quasiparticle_weight_at_conduction_bottom": 0.79, "gap_between_the_same_states_in_r²SCAN_eV": 0.95, "gap_between_the_same_states_with_bare_exchange_eV": 4.9, "band_gap_with_spin_orbit_eV": 1.85, "valence_top_with_spin_orbit_at": "near k = (0.29, 0.17, 0)", "least_direct_gap_with_spin_orbit_eV": 2.78}, "structure": {"cell": {"a": 8.324, "c": 4.835}, "sites": [["In", "6c", 0.0871, 0.351, 0], ["P", "2b", "1/3", "2/3", 0.5107], ["O", "2b", "1/3", "2/3", 0.1896], ["O", "6c", 0.1319, 0.5513, 0.6177]], "relaxed_in": "r²SCAN", "starting_structure": "a calculated one, made by putting other elements into a structure from the Materials Project or the Crystallography Open Database and relaxing it with the learned potential PET-OMat"}, "ground_state": {"method": "r²SCAN", "program": "dft", "energy_above_hull_meV_per_atom": 51, "band_gap_eV": 0.94, "magnetic_order": "none"}, "notes_on_the_results": {"notes": ["On 72 k-points, with the screening and the empty bands cut off at 100 eV, G₀W₀'s gap is an unconverged 1.63 eV. Extrapolating the mesh, from 36 and 72 points, changes that by 0.00 eV. Extrapolating the basis, by runs with harder PAW files and cutoffs of up to 260 eV on a coarser mesh, and by a remainder that is fitted to higher cutoffs in small cells, changes it by +0.25 eV. An edge lies between the mesh's points, where the correction is interpolated. The numerical error is about ±0.07 eV, mostly from the basis.", "Spin–orbit coupling changes r²SCAN's gap by under 0.02 eV."]}, "run_times": {"this_property": ["G₀W₀@r²SCAN quasiparticle energies with their ground state, 2 runs (16 atoms): 38 s (36 k-points, 727 bands, 100 eV screening cutoff) and 65 s (2 k-points, 2,854 bands, 260 eV screening cutoff) on 16 vCPUs (Intel Xeon).", "G₀W₀@r²SCAN quasiparticle energies with their ground state (16 atoms, 72 k-points, 727 bands, 100 eV screening cutoff): 77 s on 60 vCPUs (Intel Xeon).", "G₀W₀@r²SCAN quasiparticle energies with their ground state, 3 runs (16 atoms, 2 k-points): from 20 s (727 bands, 100 eV screening cutoff) to 1.8 min (1,489 bands, 165 eV screening cutoff) on 4 vCPUs (Intel Xeon), summing to 3.1 min.", "r²SCAN single point with band energies, 2 runs (16 atoms, 112 k-points): 18 s (bands at 4 k-points) and 30 s (bands at 17 k-points) on 4 vCPUs (Intel Xeon).", "r²SCAN+SOC single point with band energies (16 atoms, 96 k-points, with a search for the band edges over many further k-points): 20 s on 16 vCPUs (Intel Xeon).", "Together these used 2.1 vCPU-hours."]}}